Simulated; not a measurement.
{"film": "silicon-rich hydrogenated amorphous silicon nitride (SiN:H) with 13% H", "guest": "Cr", "method": "Plane-wave PAW DFT in our DFT code, at Γ, in fixed periodic cells with one added atom of the guest. Many starts were proposed by a learned potential, and r²SCAN found every structure here, with a cutoff of 330 eV, coarse grids and a held total spin. Energies are single points at those structures, with a free spin and the program's search for lower electronic states, in r²SCAN, r²SCAN+rVV10 and PBEsol at 570 eV, and in HSE06 and DD-PBE0 at 510 eV. (The cutoffs are smooth, and the program's warnings quote their upper ends, 10% higher.) Another method may prefer another site, spin or path than r²SCAN's. DD-PBE0 is PBE0 with 1/ε∞ of exact exchange, here 0.25. A full shell with a wide gap was tested for a magnetic state only in r²SCAN. There is no spin–orbit coupling, and no thermal or zero-point term. A cell's highest filled and lowest empty Kohn–Sham levels are given where they lie at the guest, shifted for its images, which can put them outside the gap.", "cells": "The film is modelled by 5 periodic cells, with no surface, which were chosen from 12 for a low energy and a wide gap. Each was built from chosen groups, with no dangling bond, by Wooten, Winer and Weaire's bond switching on our own rough springs, at a chosen 2.6 g/cm³, so its chemistry is assumed, and a deposited film has more defects. The learned potential PET-MAD-S 1.6 then relaxed each, with or without a brief anneal, and kept whichever of 50 or more local disturbances lowered it, and r²SCAN+rVV10 relaxed it to zero stress. This record uses 2 of them.", "check_against_measurements": "We found no measured energy of solution or charge level to check these against. Ten ions' bonds in silica, two silicate glasses and As₂Se₃ were a mean of 3.7% from those in X-ray absorption, and mostly too long, which missed our mark of 3%. The measured ions have compensating charges nearby, which these lack, and six are in a glass of another composition.", "known_errors": "Cells scatter by a median 0.14 eV, and in 10 trials another seed's first search moved the stablest energy by a mean of 0.15 eV (each about 6% of a typical one), and at worst by 0.65 eV. In cells four times as large, 9 energies at charge +1 moved by a mean of 0.02 eV (about 1%), 16 at +2 by 0.10 eV (2%), and 10 at higher charges by 0.25 eV (5%), and at worst by 0.53 eV. About a tenth of charged sites have a potential that is centred away from the guest, and can be further off. VASP's r²SCAN, at the same structures, differed from 21 energies of solution by a mean of 0.04 eV (1.5%). A search twice as hard found a site over 0.1 eV lower for 16 of 81 charges, and ended that much higher for 3. Real films have rarer and deeper sites, and other defects, than a few small cells do, and their density may differ.", "film_alone": {"atoms_in_a_cell": {"Si": 52, "N": 56, "H": 16}, "density_g_per_cm3": 2.63, "r²SCAN_permittivity_at_Γ_as_a_median_of_three_cells": {"static": 7.06, "optical": 4.07}, "gap_at_Γ_eV": {"r²SCAN": 2.62, "r²SCAN+rVV10": 2.59, "PBEsol": 2.21, "HSE06": 3.29, "DD-PBE0": 4.03}, "flaws_summed_over_these_cells": {"Si with 3 bonds": 2}}, "definitions": "An energy of solution is that of moving one atom from its own crystal (antiferromagnetic bcc Cr, relaxed in each semilocal method on a dense mesh), or from the vacuum, to the lowest site found in a cell. Any electrons go to or from the middle of that method's gap. A real contact sets another Fermi level, and each eV higher adds the charge × 1 eV, so a negative energy needn't mean that the metal dissolves. A charge is the whole cell's, and needn't be the guest's oxidation state. Its images are corrected by Kumagai and Oba's scheme. Charges from 0 to +4 were tried. A learned potential relaxed over 100 starts in a cell, in its voids and its bonds, and at each charge r²SCAN relaxed the lowest few and some others. The guest replaces no atom, so a slow reaction with the film could end lower. A charge has values only if r²SCAN leaves no loose electron, hole or spin in the film in at least half of the cells, though the film's own bonds may take up or give a pair of electrons. A level under 0 or over the gap lies in a band. Two of the film's atoms count as bonded up to 0.33 Å over their covalent radii's sum, unless both are Si, Ge, B or P and they share two or more N, O or C neighbours. A bond is listed as broken or made only if their distance also changes by over 0.5 Å, and a metal's contacts with metals, Si or Ge aren't listed.", "stablest_charge_at_mid-gap": {"r²SCAN": "0", "r²SCAN+rVV10": "0", "PBEsol": "0", "HSE06": "0", "DD-PBE0": "0"}, "its_mean_energy_of_solution_eV": {"from_its_crystal": {"r²SCAN": 1.16, "r²SCAN+rVV10": 1.09, "PBEsol": 1.29}, "from_the_free_atom": {"r²SCAN": -2.33, "r²SCAN+rVV10": -2.65, "PBEsol": -3.46, "HSE06": -1.62, "DD-PBE0": -1.64}}, "references'_moments_μB": {"the_free_atom": 6.0, "an_atom_of_its_crystal": {"r²SCAN": 2.4, "r²SCAN+rVV10": 2.4, "PBEsol": 0.0}}, "mean_charge_levels_over_the_valence_edge_eV": {"r²SCAN": {"+4/+2": -0.86, "+2/+1": 0.39, "+1/0": 0.85}, "r²SCAN+rVV10": {"+4/+2": -0.86, "+2/+1": 0.4, "+1/0": 0.85}, "PBEsol": {"+4/+2": -0.87, "+2/+1": -0.12, "+1/0": 0.6}, "HSE06": {"+4/+2": -0.48, "+2/+1": 1.19, "+1/0": 1.36}, "DD-PBE0": {"+4/+2": -0.11, "+2/+1": 1.55, "+1/0": 1.73}}, "methods_agree_on": {"the_stablest_charge": true, "the_sign_from_its_crystal": true, "the_sign_from_the_free_atom": true}, "by_charge": {"0": {"mean_from_its_crystal_eV": {"r²SCAN": 1.16, "r²SCAN+rVV10": 1.09, "PBEsol": 1.29}, "mean_from_the_free_atom_eV": {"r²SCAN": -2.33, "r²SCAN+rVV10": -2.65, "PBEsol": -3.46, "HSE06": -1.62, "DD-PBE0": -1.64}, "r²SCAN_lowest_sites": {"cell 1": {"from_its_crystal_eV": 1.56, "the_same_in_VASP_6.6.1_eV": 1.54, "film's_bonds_changed": {"broken": {"Si–N": 1}}, "neighbours_Å": "N 1.95, N 2.25, N 2.30, Si 2.45", "cell's_moment_μB": 4.0, "guest's_Hirshfeld_moment_μB": 3.66, "highest_filled_level": {"over_the_film's_valence_edge_eV": 0.73, "share_on_the_guest": 0.56}, "atoms_within_3.6_Å_of_the_guest_xyz": "N -0.68 -1.14 -1.43; N 0.44 2.12 0.61; N 0.50 1.08 -1.97; Si -2.31 -0.05 0.80; Si -1.02 0.21 -2.41; H 1.15 -1.74 1.70; Si 0.42 2.55 -1.10; Si -1.13 2.40 1.46; N -1.88 0.98 2.16; Si -1.66 -2.49 -1.38; Si -2.17 -2.11 1.63; Si 1.92 0.60 -2.83; N -2.54 1.02 -2.20; H 2.08 -0.86 -2.72"}, "cell 2": {"from_its_crystal_eV": 0.75, "film's_bonds_changed": {"broken": {"Si–N": 1}}, "neighbours_Å": "H 1.73, H 1.74, N 2.12, Si 2.18, Si 2.28, Si 2.53", "cell's_moment_μB": 0, "highest_filled_level": {"over_the_film's_valence_edge_eV": 0.57, "share_on_the_guest": 0.49}, "lowest_empty_level": {"over_the_film's_valence_edge_eV": 2.31, "share_on_the_guest": 0.21}, "atoms_within_3.6_Å_of_the_guest_xyz": "H -0.92 0.27 -1.45; H -0.74 1.55 0.26; N 1.56 0.98 -1.04; Si -0.53 -1.29 1.68; Si -1.85 -0.89 -0.80; Si -0.12 1.37 1.73; Si 1.62 -1.47 0.66; Si 0.44 -2.08 -1.38; Si 2.14 2.11 0.08; Si 1.45 0.47 -2.66; N 0.60 -2.59 1.58; N 1.29 2.32 1.66; N -1.35 -2.43 -1.45; N 0.94 -1.23 -2.81"}}}, "+1": {"mean_from_its_crystal_eV": {"r²SCAN": 1.61, "r²SCAN+rVV10": 1.54, "PBEsol": 1.79}, "mean_from_the_free_atom_eV": {"r²SCAN": -1.87, "r²SCAN+rVV10": -2.21, "PBEsol": -2.95, "HSE06": -1.34, "DD-PBE0": -1.36}, "r²SCAN_lowest_sites": {"cell 1": {"from_its_crystal_eV": 1.83, "the_same_in_VASP_6.6.1_eV": 1.83, "charge_correction_in_that_eV": 0.25, "film's_bonds_changed": "none", "neighbours_Å": "H 1.93, N 2.17, N 2.50, N 2.66", "cell's_moment_μB": 5.0, "guest's_Hirshfeld_moment_μB": 4.28, "highest_filled_level": {"over_the_film's_valence_edge_eV": 0.62, "share_on_the_guest": 0.73}, "atoms_within_3.6_Å_of_the_guest_xyz": "H 1.36 -1.14 -0.77; N -2.14 0.28 -0.19; H 1.27 1.10 -1.60; N -0.38 -0.22 2.46; N 1.04 2.37 0.64; N 2.20 -0.01 1.76; Si -2.10 1.99 -0.55; Si 0.99 -2.59 -1.06; Si 1.12 -1.05 2.61; Si 1.66 2.43 -1.02; Si -0.63 2.95 0.89; Si -2.71 -0.69 -1.49; N -0.53 -3.09 -0.45; N 1.13 -2.57 1.77; Si 2.11 1.74 1.90; H 3.06 -0.41 1.39; N -1.33 2.52 -1.97; Si -1.74 -1.27 2.83"}, "cell 2": {"from_its_crystal_eV": 1.4, "charge_correction_in_that_eV": 0.23, "film's_bonds_changed": {"broken": {"Si–N": 1}}, "neighbours_Å": "H 1.73, H 1.74, N 2.04, Si 2.25, Si 2.30, Si 2.59", "cell's_moment_μB": 1.0, "guest's_Hirshfeld_moment_μB": 0.92, "highest_filled_level": {"over_the_film's_valence_edge_eV": -0.42, "share_on_the_guest": 0.37}, "lowest_empty_level": {"over_the_film's_valence_edge_eV": 0.77, "share_on_the_guest": 0.44}, "atoms_within_3.6_Å_of_the_guest_xyz": "H -0.86 0.24 -1.49; H -0.86 1.47 0.35; N 1.53 0.93 -0.98; Si -1.86 -0.87 -0.88; Si -0.52 -1.31 1.75; Si -0.09 1.39 1.79; Si 1.64 -1.47 0.66; Si 0.48 -2.11 -1.41; Si 2.17 2.11 0.09; Si 1.46 0.48 -2.65; N 0.61 -2.57 1.58; N -1.31 -2.41 -1.44; N 1.30 2.34 1.64; N 0.97 -1.22 -2.81"}}}, "+2": {"mean_from_its_crystal_eV": {"r²SCAN": 2.53, "r²SCAN+rVV10": 2.43, "PBEsol": 3.02}, "mean_from_the_free_atom_eV": {"r²SCAN": -0.96, "r²SCAN+rVV10": -1.32, "PBEsol": -1.73, "HSE06": -0.88, "DD-PBE0": -0.9}, "r²SCAN_lowest_sites": {"cell 1": {"from_its_crystal_eV": 2.57, "the_same_in_VASP_6.6.1_eV": 2.6, "charge_correction_in_that_eV": 0.96, "film's_bonds_changed": "none", "neighbours_Å": "H 1.88, N 2.11, N 2.17, N 2.25, N 2.53", "cell's_moment_μB": 4.0, "guest's_Hirshfeld_moment_μB": 3.62, "lowest_empty_level": {"over_the_film's_valence_edge_eV": 0.34, "share_on_the_guest": 0.65}, "atoms_within_3.6_Å_of_the_guest_xyz": "H 0.66 -0.90 -1.52; N -0.46 -0.29 2.04; N -2.08 0.20 -0.59; N 1.94 -0.07 1.15; N 0.96 2.33 0.21; H 1.20 1.07 -2.02; Si 1.04 -1.15 2.24; H 2.75 -0.49 0.71; Si 0.82 -2.44 -1.54; Si -2.13 1.93 -0.97; Si 2.03 1.71 1.46; Si -0.71 2.94 0.48; N 1.06 -2.65 1.39; Si 1.60 2.40 -1.45; Si -0.37 1.30 2.94; N -0.59 -3.12 -0.87; Si -1.82 -1.38 2.44; Si -2.74 -0.77 -1.89; N -1.32 2.43 2.07; H 2.11 -2.67 -0.88; Si -3.46 0.28 0.61; Si -0.40 -3.44 0.83"}, "cell 2": {"from_its_crystal_eV": 2.49, "charge_correction_in_that_eV": 0.93, "film's_bonds_changed": "none", "neighbours_Å": "H 1.80, H 1.98, N 2.04, N 2.16, N 2.19", "cell's_moment_μB": 4.0, "guest's_Hirshfeld_moment_μB": 3.6, "lowest_empty_level": {"over_the_film's_valence_edge_eV": 0.91, "share_on_the_guest": 0.55}, "atoms_within_3.6_Å_of_the_guest_xyz": "H -0.58 1.61 0.57; H 1.79 0.70 0.48; N 0.89 -1.70 -0.70; N -0.78 -0.16 -2.01; N 0.36 -0.05 2.17; H 0.60 0.91 2.43; Si -2.04 1.41 0.99; Si -0.42 -2.02 -1.91; N -2.82 0.66 -0.33; Si 1.34 -2.64 0.82; Si 2.22 -1.28 -1.78; Si -2.24 0.93 -1.98; Si 1.84 -1.06 2.35; Si 3.26 0.35 0.50; N -2.35 0.43 2.34; Si -1.10 -0.33 3.17; N 1.71 -0.12 -3.01; Si 0.16 0.58 -3.44; N -1.39 -3.10 -0.99"}}}, "+4": {"mean_from_its_crystal_eV": {"r²SCAN": 6.87, "r²SCAN+rVV10": 6.73, "PBEsol": 6.97}, "mean_from_the_free_atom_eV": {"r²SCAN": 3.39, "r²SCAN+rVV10": 2.98, "PBEsol": 2.23, "HSE06": 3.36, "DD-PBE0": 3.35}, "r²SCAN_lowest_sites": {"cell 1": {"from_its_crystal_eV": 6.85, "the_same_in_VASP_6.6.1_eV": 6.94, "charge_correction_in_that_eV": 3.19, "film's_bonds_changed": {"broken": {"Si–Si": 1}, "made": {"Si–N": 1}}, "neighbours_Å": "N 2.04, H 2.04, N 2.08, N 2.33, N 2.45", "cell's_moment_μB": 4.0, "guest's_Hirshfeld_moment_μB": 3.63, "lowest_empty_level": {"over_the_film's_valence_edge_eV": -0.43, "share_on_the_guest": 0.6}, "atoms_within_3.6_Å_of_the_guest_xyz": "N 1.48 -1.39 -0.19; H 1.28 0.79 1.38; N -1.30 1.61 -0.16; N -1.72 -0.70 -1.40; N -1.22 -1.61 1.39; H 2.36 -0.90 0.00; N 1.27 2.46 -0.58; Si -2.17 -1.91 -0.10; Si 1.43 2.30 1.13; Si -0.33 2.66 -1.27; Si -2.62 0.84 -1.16; Si -1.48 2.20 1.55; Si 1.53 -1.87 -1.94; N 0.78 -0.77 -3.02; Si -2.09 -0.49 2.46; Si 1.43 -2.94 0.78; Si -0.95 -1.06 -3.10; N -1.56 1.09 2.91; N 0.02 3.03 1.76"}, "cell 2": {"from_its_crystal_eV": 6.9, "charge_correction_in_that_eV": 3.36, "film's_bonds_changed": {"broken": {"Si–Si": 1}, "made": {"Si–N": 2}}, "neighbours_Å": "H 1.75, H 1.88, N 2.06, N 2.13, N 2.20", "cell's_moment_μB": 4.0, "guest's_Hirshfeld_moment_μB": 3.54, "atoms_within_3.6_Å_of_the_guest_xyz": "H -0.60 1.60 0.41; H 1.69 0.73 0.37; N 0.81 -1.75 -0.72; N 0.30 -0.10 2.11; N -0.81 -0.22 -2.03; Si -2.07 1.27 0.88; H 0.54 0.86 2.41; Si -0.49 -2.08 -1.92; N -2.94 0.59 -0.44; Si 1.24 -2.73 0.80; Si 1.75 -1.13 2.30; Si 2.12 -1.35 -1.83; Si -2.26 0.83 -2.03; Si 3.16 0.30 0.42; N -2.43 0.35 2.25; Si -1.17 -0.41 3.10; N 1.63 -0.20 -3.08; Si 0.09 0.50 -3.50; N 3.38 -0.47 -1.07"}}}}, "charges_with_no_value": {"+3": "In r²SCAN a hole lies in the film, or in a new bond between its anions, in most or all of the cells."}, "doubts": ["Some of these results are doubtful; see the notes after them."], "notes_on_the_results": {"doubts": ["No lower charge than the stablest was tried.", "At charge 0, the cells' sites rank quite differently in PBEsol, HSE06 and DD-PBE0 than in r²SCAN, so the mean there is probably too high, and its levels unsure.", "At charge +1, the cells' sites rank quite differently in PBEsol, HSE06 and DD-PBE0 than in r²SCAN, so the mean there is probably too high, and its levels unsure.", "At charge +4 in cell 1, the state in r²SCAN, r²SCAN+rVV10, PBEsol, HSE06 and DD-PBE0 has a moment of about 4 μB, but the structure was found with 2.", "At charge +4 in cell 2, the state in r²SCAN, r²SCAN+rVV10, PBEsol, HSE06 and DD-PBE0 has a moment of about 4 μB, but the structure was found with 2."]}, "run_times": ["relaxations with a learned potential, and not DFT, 20 runs (125 atoms): 4 to 27 s each on one shared H100.", "relaxations at each charge, in r²SCAN at the searches' cutoff, in our DFT code, 2 runs (125 atoms): 259 to 317 s each on one H100.", "single points in r²SCAN, then r²SCAN+rVV10, then PBEsol, with the search for lower states, in our DFT code, 10 runs (124 to 125 atoms): 68 to 286 s each on 8 vCPUs (AMD EPYC, AMD EPYC 9755, Intel Xeon).", "single points in HSE06, then DD-PBE0, with the search for lower states, in our DFT code, 2 runs (124 atoms): 13 to 14 s each on one H200.", "single points in HSE06, then DD-PBE0, with the search for lower states, in our DFT code, 8 runs (125 atoms): 25 to 57 s each on one H100.", "relaxations of the film with the guest taken out, in r²SCAN at the searches' cutoff, in our DFT code, 2 runs (124 atoms): 385 to 480 s each on 4 vCPUs (AMD EPYC 9755).", "single points in r²SCAN, with the search for lower states, in our DFT code, 2 runs (124 atoms): 69 to 106 s each on 8 vCPUs (AMD EPYC 9755).", "the free atom in r²SCAN, in our DFT code (1 atoms): 26 s on 8 vCPUs (AMD EPYC).", "the free atom in r²SCAN+rVV10, in our DFT code (1 atoms): 35 s on 8 vCPUs (AMD EPYC).", "the free atom in PBEsol, in our DFT code (1 atoms): 19 s on 8 vCPUs (AMD EPYC).", "the free atom in HSE06, in our DFT code (1 atoms): 29 s on 8 vCPUs (AMD EPYC).", "the free atom in DD-PBE0, in our DFT code (1 atoms): 43 s on 8 vCPUs (AMD EPYC 9755).", "the guest's own crystal, relaxed in r²SCAN, in our DFT code (2 atoms): 11 s on 8 vCPUs (AMD EPYC).", "the guest's own crystal, relaxed in r²SCAN+rVV10, in our DFT code (2 atoms): 11 s on 8 vCPUs (AMD EPYC).", "the guest's own crystal, relaxed in PBEsol, in our DFT code (2 atoms): 16 s on 8 vCPUs (AMD EPYC)."]}